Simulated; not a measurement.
{"formula": "BaMg2Si2", "space_group": "P4/nmm", "property": "plasma frequency and Fermi velocity", "method": {"name": "r²SCAN", "program": "The DFT code and BoltzTraP2 26.3.1", "known_error": "In our tests on 28 metals, its plasma frequencies missed the measured ones by 13% in the median and were mostly too high, most of all in the magnets Fe and FeSn, at 1.7 and 2.6 times the measured."}, "notes": ["BoltzTraP2 interpolated the bands from 795 irreducible k-points. The sums over the Fermi surface are at 300 K, without spin–orbit coupling. The plasma frequency is Drude's, unscreened. All electrons are taken to have one mean free path λ, which isn't calculated. Correlations that make electrons heavier are left out."], "values": {"plasma_frequency_eV": 3.15, "rms_fermi_velocity_1e5_m_per_s": 7.56, "resistivity_times_mean_free_path_1e-16_ohm_m2": 42.8, "lowest_plasma_frequency_eV": 0.71, "highest_plasma_frequency_eV": 3.83, "resistivity_times_mean_free_path_along_best_axis_1e-16_ohm_m2": 29.4, "resistivity_times_mean_free_path_along_worst_axis_1e-16_ohm_m2": 463}, "structure": {"origin_choice": 2, "cell": {"a": 4.653, "c": 22.255}, "sites": [["Ba", "2c", 0.25, 0.25, 0.1273], ["Ba", "2c", 0.25, 0.25, 0.6201], ["Mg", "2a", 0.75, 0.25, 0], ["Mg", "2c", 0.25, 0.25, 0.4363], ["Mg", "4f", 0.75, 0.25, 0.2492], ["Si", "2b", 0.75, 0.25, 0.5], ["Si", "2c", 0.25, 0.25, 0.3144], ["Si", "2c", 0.25, 0.25, 0.8219], ["Si", "2c", 0.25, 0.25, 0.9314]], "relaxed_in": "r²SCAN", "starting_structure": "a guess, made by putting other elements into another crystal's structure, and relaxing or resizing it with learned potentials"}, "ground_state": {"method": "r²SCAN", "program": "dft", "energy_above_hull_meV_per_atom": 24, "magnetic_order": "none"}, "notes_on_the_results": {"notes": ["The plasma frequency is 3.83 eV in the ab plane and 0.71 along c, with a root mean square of 3.15. On their own k-mesh, these sums have 0.16 states per eV and atom at the Fermi level.", "The resistivity times λ is 29.4 × 10⁻¹⁶ Ω m² in the ab plane and 463 along c, with a harmonic mean of 42.8.", "The remaining notes are on the crystal's structure and ground state.", "The crystal lies 24 meV per atom above another structure of this formula, a measured one (COD 7222654) in space group I4/mmm."]}, "run_times": {"this_property": ["r²SCAN single point with band energies, 9 runs (20 atoms, 98 k-points): from 9 s (bands at 56 k-points) to 47 s (bands at 320 k-points) on 16 vCPUs (AMD EPYC), summing to 4.6 min.", "BoltzTraP2, band interpolation and Boltzmann transport, 5 runs (20 atoms, 6 bands): from 5 s (30 irreducible k-points) to 10 s (795 irreducible k-points) on 4 vCPUs (AMD EPYC), summing to 30 s.", "Together these used 76 vCPU-minutes."]}}